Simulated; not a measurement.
{"formula": "BaBi2Nb2O9", "space_group": "Cmc2_1", "property": "effective masses", "method": {"name": "r²SCAN without spin–orbit coupling or phonons, as the bare bands' conductivity masses, averaged over each edge's carriers at 300 K", "program": "The DFT code and BoltzTraP2 26.3.1", "known_error": "We have no test on bands as narrow as its holes', whose masses depend strongly on the functional, and whose real carriers often hop as small polarons, while in our tests the electrons' masses of 12 semiconductors were 8% off HSE06's."}, "notes": ["A carrier's mass is the harmonic mean over directions.", "The distance to the next band is the least at one k-point, among the states within 0.1 eV of the edge.", "Values are capped at 50 mₑ. A heavier mass is only rough, and the interpolation's noise can make it far too light.", "Coordinates of k are in the reciprocal axes of the conventional cell."], "caution": "Some of these results are doubtful; see the notes after them.", "values": {"electron_mass_mₑ": 0.87, "electron_masses_by_direction_mₑ": {"along c": 0.49, "along b": 0.7, "along a": "over 50"}, "electron_density_of_states_mass_mₑ": 1.6, "effective_density_of_conduction_states_at_300_K_per_cm3": 5e+19, "conduction_bottom_at": "Γ", "distance_to_the_next_conduction_band_eV": 0.04, "hole_mass_mₑ": 3.8, "hole_masses_by_direction_mₑ": {"along b": 2.7, "along c": 2.9, "along a": 16}, "hole_density_of_states_mass_mₑ": 4.7, "effective_density_of_valence_states_at_300_K_per_cm3": 2.5e+20, "valence_top_at": "Γ", "distance_to_the_next_valence_band_eV": 0.0}, "structure": {"cell": {"a": 25.064, "b": 5.643, "c": 5.69}, "sites": [["Ba", "4a", 0, 0.2496, 0], ["Bi", "8b", 0.2008, 0.2566, 0.1121], ["Nb", "8b", 0.0857, 0.2504, 0.5134], ["O", "4a", 0, 0.2464, 0.4849], ["O", "8b", 0.0783, 0.4992, 0.7362], ["O", "8b", 0.0802, 0.0008, 0.2351], ["O", "8b", 0.1596, 0.2608, 0.4707], ["O", "8b", 0.2498, 0.0048, 0.2986]], "relaxed_in": "r²SCAN", "starting_structure": "a calculated one from the Alexandria database"}, "ground_state": {"method": "r²SCAN", "program": "dft", "energy_above_hull_meV_per_atom": 0, "magnetic_order": "none"}, "notes_on_the_results": {"notes": ["Electrons, whose edge lies at Γ: 0.49 mₑ along c, 0.70 along b and 400 along a, with a harmonic mean of 0.87. Their density-of-states mass, with all bands and valleys, is 1.59 mₑ. At the edge's own wavevector, the next band lies 0.06 eV higher. Among the states within 0.1 eV of the edge, that vertical distance falls to about 0.04 eV.", "HSE06 puts the valence top at zone-boundary point k = (0.5, 0.5, 0.5), so the holes' masses may differ from these.", "The remaining notes are on the crystal's structure and ground state.", "Without spin–orbit coupling, a wide gap in r²SCAN of an oxide of Bi is typically within about 10% of the measured edge of absorption."]}, "run_times": {"this_property": ["r²SCAN single point with band energies, 5 runs (28 atoms, 20 k-points): from 24 s (bands at 42 k-points) to 2.0 min (bands at 320 k-points) on 16 vCPUs (AMD EPYC), summing to 5.2 min.", "BoltzTraP2, band interpolation and Boltzmann transport (28 atoms, 10 bands, 311 irreducible k-points): 7 s on 4 vCPUs (Intel Xeon).", "Together these used 83 vCPU-minutes."]}}